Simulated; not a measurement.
{"formula": "SrYCoO4", "space_group": "Cmcm", "property": "spin–orbit splittings at the band edges", "method": {"name": "r²SCAN with spin–orbit coupling", "program": "dft", "known_error": "In our tests on 11 semiconductors with no atom heavier than tellurium, r²SCAN's split-off energies were typically 5% under the measured ones (in Carrier and Wei, arXiv:cond-mat/0403409), while its gaps are usually too narrow, and its spin splittings have had only one test against measurement (Sakano et al., arXiv:1205.3005)."}, "notes": ["The bands, and so the gap, were made self-consistent with spin–orbit coupling, with no atom moved.", "The crystal has an inversion, which with time reversal keeps every level twofold, so no band's spins are split.", "Coordinates of k are in the reciprocal axes of the conventional cell.", "The remaining notes are on the crystal's structure and ground state.", "In a compound of low-spin Fe, Co or Ni without moments, the gap in r²SCAN+U can be too wide as well as too narrow."], "structure": {"cell": {"a": 5.263, "b": 11.921, "c": 5.298}, "sites": [["Sr", "4c", 0, 0.1034, 0.25], ["Y", "4c", 0, 0.3828, 0.25], ["Co", "4c", 0, 0.7483, 0.25], ["O", "4c", 0, 0.5733, 0.25], ["O", "4c", 0, 0.9056, 0.25], ["O", "8d", 0.25, 0.25, 0]], "relaxed_in": "r²SCAN+U (U = 2.3 eV on Co)", "starting_structure": "a guess, made by putting other elements into another crystal's structure, and relaxing or resizing it with learned potentials"}, "values": {"r²SCAN_gap_without_the_coupling_eV": 0.41, "r²SCAN_gap_with_the_coupling_eV": 0.38, "valence_top_at": "zone-boundary point k = (0, 1, 0)", "conduction_bottom_at": "zone-boundary point k = (0, 1, 0)", "valence_split_off_energy_eV": 0.083, "valence_spin_splitting_meV": 0, "valence_spin_splitting_coefficient_α_eV_Å": 0, "conduction_spin_splitting_meV": 0, "conduction_spin_splitting_coefficient_α_eV_Å": 0}, "ground_state": {"method": "r²SCAN+U", "program": "dft", "energy_above_hull_meV_per_atom": 88, "magnetic_order": "none"}, "notes_on_the_results": {"notes": ["Without the coupling, the valence edge at the zone-boundary point k = (0, 1, 0) has three levels within 52 meV. With it, the second pair of levels there lies 76 meV lower than the first, and the third 106 meV lower. That fits one threefold level which the crystal field has split, with a split-off energy of 83 meV, though the levels' orbitals weren't examined. The coupling has the reverse of its sign in p orbitals, so papers often give this energy a minus sign.", "Without the coupling, the conduction edge isn't a threefold level that lies clear of the other bands, so it gets no split-off energy.", "The remaining notes are on the crystal's structure and ground state.", "Another structure of this formula, one from the Materials Project in space group Aem2, lies 35 meV per atom below the crystal."]}, "run_times": {"this_property": ["r²SCAN single point, 2 runs (14 atoms): 4 s (75 k-points) and 8 s (300 k-points) on 4 vCPUs (AMD EPYC).", "r²SCAN single point with band energies (14 atoms, 144 k-points, bands at 147 k-points): 16 s on 16 vCPUs (Intel Xeon).", "r²SCAN single point with band energies (14 atoms, 144 k-points, bands at 8 k-points): 6 s on 4 vCPUs (AMD EPYC).", "r²SCAN+SOC single point with band energies (14 atoms, 96 k-points, with a search for the band edges over many further k-points): 8 s on 16 vCPUs (AMD EPYC).", "Together these used 7.6 vCPU-minutes."]}}